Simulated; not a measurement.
{"formula": "Ti5Mo2Rh", "space_group": "Pbam", "property": "relaxed structure and formation energy", "method": {"name": "r²SCAN", "program": "dft", "known_error": "On alloys and other crystals with few anions or none in our tests, it missed measured formation enthalpies by 0.05 eV per atom and volumes by 1.5% on average. Its competing phases and elements may have used any of our builds. Put on one zero, their energies agreed within 0.13 meV per atom in nine of ten, but about one magnetic run in fifty ended in another state."}, "notes": ["A learned potential took the relaxation's first steps, and DFT finished it. No distortion of lower symmetry was looked for, except any that an order of spins or orbitals brings, so the crystal may be unstable against one.", "The hull is built from a list of measured and predicted phases of these elements, in the same method. Most of those were relaxed by a learned potential and then loosely by DFT, which in a few left the potential's cell as it was.", "In our tests the cohesive energies of 22 transition metals missed by 0.4 eV per atom on average, and a compound carries its elements' errors in proportion.", "The states at the Fermi level are averaged over about 0.1 eV.", "A label such as Ti1 counts that element's sites, in the structure's order.", "The formation energy is relative to ω-Ti (lower in r²SCAN than its usual form), bcc Mo and fcc Rh.", "Our list of phases has no other structure of this formula, so none was compared.", "r²SCAN can give a metal moments that are too large, or that the real one lacks, and can choose the wrong order."], "values": {"formation_energy_eV_per_atom": -0.282, "energy_above_hull_meV_per_atom": 33, "cohesive_energy_eV_per_atom": 5.3, "band_gap_eV": 0.0, "states_at_fermi_level_per_eV_per_atom": 0.74, "unenhanced_sommerfeld_coefficient_mJ_per_K2_per_mol_of_atoms": 1.75, "density_g_per_cm3": 6.99, "volume_Å3_per_atom": 15.87, "magnetic_order": "ferromagnetic", "kind_of_order_is_decided_in_this_method": true, "net_moment_μB_per_formula_unit": 1.14, "dimensions_of_bonding": 3, "is_polar": false, "nearest_neighbours_Å": {"Ti–Rh": 2.62, "Ti–Mo": 2.63}, "neighbours": {"Ti1": "2 Rh at 2.67 Å, 4 Mo at 2.79 Å and 8 Ti (2 at 2.85, 4 at 3.10 and 2 at 3.20 Å)", "Ti2": "1 Rh at 2.62 Å, 8 Ti at 2.68 to 3.20 Å and 4 Mo (2 at 2.74 and 2 at 3.04 Å)", "Ti3": "4 Mo at 2.63 to 2.77 Å, 2 Rh at 2.69 Å and 7 Ti (3 at 2.95, 2 at 3.07 and 2 at 3.10 Å)", "Mo": "10 Ti at 2.63 to 3.04 Å, 2 Rh at 3.23 Å and 1 Mo at 3.31 Å", "Rh": "8 Ti (2 at 2.62, 2 at 2.67 and 4 at 2.69 Å) and 4 Mo at 3.23 Å"}, "lowest_mixture_of_other_formulas": [{"formula": "Ti2Mo", "space_group": "C2/m", "share_of_atoms": 0.609, "formation_energy_eV_per_atom": -0.087, "structure_is_by_analogy": true}, {"formula": "Ti8Mo3Rh5", "space_group": "I4/mmm", "share_of_atoms": 0.25, "formation_energy_eV_per_atom": -0.672, "structure_is_from": "our own calculations"}, {"formula": "Ti2Rh", "space_group": "I4/mmm", "share_of_atoms": 0.141, "formation_energy_eV_per_atom": -0.667, "structure_is_from": "the Materials Project"}], "energy_above_that_mixture_meV_per_atom": 33}, "structure": {"cell": {"a": 5.347, "b": 10.569, "c": 4.493}, "sites": [["Ti", "2a", 0, 0, 0], ["Ti", "4g", 0.1315, 0.2614, 0], ["Ti", "4h", 0.167, 0.6111, 0.5], ["Mo", "4h", 0.1569, 0.8651, 0.5], ["Rh", "2c", 0, 0.5, 0]], "relaxed_in": "r²SCAN", "before_relaxation": {"source": "a calculated one from the Alexandria database", "space_group": "Pbam", "cell": {"a": 5.374, "b": 10.591, "c": 4.497}, "sites": [["Ti", "2a", 0, 0, 0], ["Ti", "4g", 0.1308, 0.2601, 0], ["Ti", "4h", 0.1665, 0.6114, 0.5], ["Mo", "4h", 0.1564, 0.8652, 0.5], ["Rh", "2c", 0, 0.5, 0]]}}, "run_times": {"relaxation_and_ground_state": ["The learned potential PET-MAD, first guess at the structure, which DFT may not use (16 atoms): 12 s on 4 vCPUs (Intel Xeon).", "r²SCAN single point, 2 runs (16 atoms): 16 s (120 k-points, light settings) and 25 s (48 k-points, spin-polarised) on 4 vCPUs.", "r²SCAN single point, 17 runs (spin-polarised): from 10 s (16 atoms, 120 k-points, light settings) to 2.1 min (32 atoms, 75 k-points, light settings) on 16 vCPUs, summing to 13 min.", "r²SCAN relaxation (16 atoms, 168 k-points, spin-polarised, 6 steps): 28 s on 16 vCPUs (AMD EPYC).", "r²SCAN single point, 4 runs (spin-polarised, light settings): from 62 s to 75 s (both of those: 32 atoms, 60 k-points) on 16 vCPUs, summing to 4.5 min.", "r²SCAN single point with band energies (16 atoms, 384 k-points, bands at 177 k-points, spin-polarised): 49 s on 16 vCPUs (AMD EPYC).", "Together these used 5.1 vCPU-hours."]}}